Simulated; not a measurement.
{"formula": "Zr(AsO4)F", "space_group": "C2/m", "property": "surface energy and band edges", "of": {"face": "(0 1 0)", "termination": "O, with ZrAsO2F at 1.24 Å beneath it as cut"}, "method": {"name": "r²SCAN on a slab, with HSE06 for the band edges that are marked so", "program": "dft", "known_error": "In our tests on ten faces, ionisation energies were on average 0.4 eV off in HSE06 and 0.8 in r²SCAN, and up to 1.1 and 1.7 too low (MgO), and seven faces' affinities 0.3 and 0.4 eV off on average, and up to 0.9 and 1.2; the surface energy is untested."}, "notes": ["The band edges are the crystal's own, and leave out the face's states in the gap.", "The cut breaks 7.4 Zr–O (2.12 Å) bonds per nm², for the two new faces together.", "The slab is bare and stoichiometric. A learned potential (PET-OMat) chose its cut and starting positions, from which r²SCAN relaxed it, with its middle held. A reconstruction may have been missed.", "The remaining notes are on the crystal's structure and ground state.", "The gap in r²SCAN is typically 20 to 30% too narrow, by our tests."], "caution": "Some of these results are doubtful; see the notes after them.", "values": {"surface_energy_J_per_m2": 0.53, "ionisation_energy_eV": 9.15, "electron_affinity_eV": 3.96, "ionisation_energy_hse06_eV": 10.09, "electron_affinity_hse06_eV": 3.59, "gap_at_face_eV": 4.8, "filled_surface_states_above_valence_top_eV": 0.16, "empty_surface_states_below_conduction_bottom_eV": 0.23, "tensile_surface_stress_averaged_over_directions_N_per_m": 0.2, "outer_atoms_move_out_from_slab_middle_A": {"O": -0.05}}, "structure": {"cell": {"a": 8.833, "b": 6.705, "c": 6.443, "beta": 107.53}, "sites": [["Zr", "4i", 0.2155, 0, 0.1188], ["As", "4i", 0.3501, 0, 0.7072], ["O", "4i", 0.231, 0, 0.4547], ["O", "4i", 0.4574, 0, 0.2646], ["O", "8j", 0.1956, 0.3145, 0.1406], ["F", "4i", 0.0247, 0, 0.8334]], "relaxed_in": "r²SCAN", "starting_structure": "a calculated one from the Alexandria database", "slab": {"atoms": 84, "thickness_A": 20.1, "surface_cell": {"a": 6.44, "b": 8.83, "gamma": 72.5}}}, "ground_state": {"method": "r²SCAN", "program": "dft", "energy_above_hull_meV_per_atom": 0, "magnetic_order": "none"}, "notes_on_the_results": {"notes": ["Relaxing moves F atoms by up to 2.8 Å, so the values are of a face that has rearranged, and may no longer end as it was cut."]}, "run_times": {"this_property": ["The learned potential PET-OMat, first guess at the structure, which DFT may not use (14 atoms): 10 s on 4 vCPUs (AMD EPYC).", "The learned potential PET-OMat, screening and relaxations of candidate slabs, 3 runs (at most 128 atoms): from 81 s (1 face) to 11 min (13 faces) on 16 vCPUs (AMD EPYC), summing to 14 min.", "r²SCAN relaxation in a fixed cell, 6 runs (cell with vacuum): from 13 s (42 atoms, 9 k-points, 5 steps) to 44 s (84 atoms, 6 k-points, 5 steps) on 16 vCPUs, summing to 2.5 min.", "r²SCAN single point, 6 runs (cell with vacuum): from 11 s (56 atoms, 4 k-points) to 25 s (42 atoms, 16 k-points) on 16 vCPUs, summing to 2.0 min.", "r²SCAN single point, 6 runs: from 6 s (14 atoms, 4×4×4 k-mesh) to 19 s (28 atoms, 16 k-points, cell with vacuum) on 4 vCPUs (AMD EPYC), summing to 65 s.", "r²SCAN single point with band energies, 3 runs (cell with vacuum): from 21 s (42 atoms, 16 k-points, bands at 24 k-points) to 54 s (84 atoms, 12 k-points, bands at 20 k-points) on 16 vCPUs, summing to 1.8 min.", "r²SCAN single point with band energies, 2 runs (14 atoms, bands at 1 k-point): 5 s (30 k-points) and 5 s (45 k-points) on 4 vCPUs (AMD EPYC).", "HSE06 single point with band energies (14 atoms, 30 k-points, bands at 6 k-points): 15 s on 16 vCPUs (Intel Xeon).", "HSE06 single point, 3 runs (cell with vacuum): from 33 s (28 atoms, 6 k-points) to 61 s (56 atoms, 4 k-points) on 16 vCPUs (Intel Xeon), summing to 2.2 min.", "Together these used 6.3 vCPU-hours.", "These runs were for 3 cuts of its faces together."]}}